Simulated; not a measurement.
{"formula": "Sr2ScAlSe5", "space_group": "Cmc2_1", "property": "Seebeck coefficient against doping and temperature", "of": {"carriers": "electrons"}, "method": {"name": "Boltzmann equation at a constant relaxation time, on r²SCAN's bands with spin–orbit coupling and without rVV10", "program": "The DFT code and BoltzTraP2 26.3.1", "known_error": "In our only tests with gaps over 1 eV in r²SCAN, on three oxides and TiCoSb, whose gaps reach 2.2 eV, it fell short of all 14 measured coefficients, typically by a third. Our checks add no k-points between the lines that a note describes, so a value can occasionally be off by several times what they show, above all where many bands cross near an edge, as in a supercell."}, "notes": ["Each mass is that of one parabolic band with as many electrons and the same conductivity or Seebeck coefficient.", "While one sign of carrier conducts, the coefficient depends on how the relaxation time changes with energy, and not on its length. The second set of values has scattering in proportion to the density of states, which in doped crystals missed measurements by more, nearly always falling short, and sometimes had the wrong sign.", "The highest power factor is sought among the dopings of 10¹⁷ to 10²¹ per cm³ that give the coefficient the carriers' own sign, and leave the Fermi level within 0.5 eV of the gap.", "Doping only moves the Fermi level in the static crystal's bands, which is crude at 10²¹ per cm³. Phonon drag and polarons are left out, and whether the crystal can be so doped or so heated isn't calculated.", "The remaining notes are on the crystal's structure and ground state.", "The gap in r²SCAN+rVV10 is typically 20 to 30% too narrow, by our tests."], "caution": "Some of these results are doubtful; see the notes after them.", "values": {"net_doping_per_cm3": [1e+18, 1e+19, 1e+20, 1e+21], "seebeck_coefficient_microvolt_per_K": {"300 K": [-467, -274, -112, -18], "600 K": [-561, -364, -177, -37], "900 K": [-609, -411, -218, -54]}, "seebeck_coefficient_with_scattering_by_density_of_states_microvolt_per_K": {"300 K": [-407, -215, -68, 13], "600 K": [-504, -308, -132, -2], "900 K": [-558, -361, -173, -17]}, "seebeck_coefficient_by_axis_microvolt_per_K": {"a": {"300 K": [-472, -279, -117, -26], "600 K": [-569, -372, -184, -48], "900 K": [-618, -421, -228, -65]}, "b": {"300 K": [-432, -236, -52, null], "600 K": [-493, -295, -98, null], "900 K": [-529, -331, -132, null]}, "c": {"300 K": [-465, -272, -110, null], "600 K": [-555, -358, -170, null], "900 K": [-596, -398, -202, null]}}, "conductivity_over_relaxation_time_1e18_per_ohm_m_s": {"300 K": [0.044, 0.43, 3.9, 24], "600 K": [0.038, 0.38, 3.6, 23], "900 K": [0.034, 0.34, 3.2, 21]}, "conductivity_over_relaxation_time_by_axis_1e18_per_ohm_m_s": {"a": {"300 K": [0.084, 0.83, 7.9, 56], "600 K": [0.077, 0.77, 7.4, 54], "900 K": [0.07, 0.7, 6.8, 50]}, "b": {"300 K": [0.01, 0.097, 0.61, null], "600 K": [0.0058, 0.056, 0.4, null], "900 K": [0.0036, 0.035, 0.27, null]}, "c": {"300 K": [0.038, 0.37, 3.3, 15], "600 K": [0.032, 0.32, 3.0, 13], "900 K": [0.027, 0.27, 2.5, 12]}}, "undoped_seebeck_coefficient_microvolt_per_K": {"900 K": -406}, "undoped_seebeck_coefficient_with_scattering_by_density_of_states_microvolt_per_K": {"900 K": -657}, "undoped_seebeck_coefficient_by_axis_microvolt_per_K": {"a": {"900 K": -696}, "b": {"900 K": 849}, "c": {"900 K": -540}}, "undoped_conductivity_over_relaxation_time_1e18_per_ohm_m_s": {"900 K": 8.5e-05}, "undoped_conductivity_over_relaxation_time_by_axis_1e18_per_ohm_m_s": {"a": {"900 K": 0.00015}, "b": {"900 K": 4.2e-05}, "c": {"900 K": 6.3e-05}}, "undoped_carriers_of_each_sign_per_cm3": {"900 K": 1700000000000000.0}, "fermi_level_above_the_conduction_band_bottom_eV": {"300 K": [-0.07, -0.01, 0.08, 0.36], "600 K": [-0.21, -0.09, 0.05, 0.35], "900 K": [-0.37, -0.19, 0.01, 0.33]}, "conductivity_mass_in_electron_masses": {"300 K": [0.64, 0.65, 0.71, 1.2], "600 K": [0.74, 0.74, 0.79, 1.2], "900 K": [0.84, 0.84, 0.88, 1.4]}, "seebeck_mass_in_electron_masses": {"300 K": [0.82, 0.82, 0.89, 0.61], "600 K": [0.84, 0.85, 0.85, 0.62], "900 K": [0.82, 0.82, 0.81, 0.61]}, "highest_power_factor_over_relaxation_time_1e10_W_per_m_K2_s": {"300 K": 5.0, "600 K": 11, "900 K": 16}, "doping_at_that_power_factor_per_cm3": {"300 K": 8e+19, "600 K": 1e+20, "900 K": 2e+20}, "seebeck_coefficient_at_that_power_factor_microvolt_per_K": {"300 K": -127, "600 K": -160, "900 K": -170}, "gap_of_these_bands_eV": 1.78}, "structure": {"cell": {"a": 4.011, "b": 18.036, "c": 12.73}, "sites": [["Sr", "4a", 0, 0.1182, 0], ["Sr", "4a", 0, 0.1286, 0.362], ["Sc", "4a", 0, 0.2091, 0.6562], ["Al", "4a", 0, 0.4389, 0.2502], ["Se", "4a", 0, 0.0487, 0.6433], ["Se", "4a", 0, 0.2924, 0.0167], ["Se", "4a", 0, 0.311, 0.3075], ["Se", "4a", 0, 0.3525, 0.6781], ["Se", "4a", 0, 0.5011, 0.4104]], "relaxed_in": "r²SCAN+rVV10", "starting_structure": "a calculated one from the Alexandria database"}, "ground_state": {"method": "r²SCAN+rVV10", "program": "dft", "energy_above_hull_meV_per_atom": 7, "magnetic_order": "none"}, "notes_on_the_results": {"notes": ["The bands have a gap of 1.78 eV, against a gap of 1.88 eV without spin–orbit coupling.", "The sums count the calculated bands' states within 1.2 eV of the band edges, with BoltzTraP2's limit on the Fermi function's argument (fd._FD_XMAX) set to 60. For the second set, our script finds the mean squared velocity at each energy in bins of 0.005 meV, on up to eight randomly shifted k-meshes.", "BoltzTraP2 interpolated the bands from 414 k-points that symmetry leaves distinct, and misses further points near the edges by about 1 meV. The crystal's lattice planes lie up to 12.7 Å apart, so each k-point near a band edge was put on a line of 16 across the zone, at right angles to those planes. As a check, the sums were repeated with lines of half as many, and with a Fourier series that is smoother from one line to the next, each time with other random shifts. That changes the given tables of Seebeck coefficients and conductivities by 5% or less, with a coefficient's size taken as at least 86 μV/K and at most 500. Any that it changes by over 5%, or doesn't give, is null, as is an axis's coefficient wherever its conductivity is. So is any mass or power factor that rests on one, or itself changes by over 10%, or whose best doping isn't settled.", "The undoped values hang on the gap, and the coefficient above all on the assumption that electrons and holes have the same relaxation time. At 900 K they hold only for a perfect crystal, since a real one's defects can outnumber so few carriers. At 300 and 600 K so few carriers cross the gap that they aren't given.", "The values without an axis are for grains of all orientations side by side. It can conduct under 5% as well along b as it does at best, so the coefficient there is of little use."]}, "run_times": {"this_property": ["r²SCAN single point, 2 runs (18 atoms): 20 s (20 k-points) and 54 s (80 k-points) on 4 vCPUs (AMD EPYC).", "r²SCAN single point with band energies (18 atoms, 20 k-points, bands at 48 k-points): 24 s on 16 vCPUs (AMD EPYC).", "r²SCAN single point with band energies, 2 runs (18 atoms, 20 k-points, bands at 8 k-points): 28 to 31 s each on 4 vCPUs (AMD EPYC).", "r²SCAN+SOC single point with band energies, 3 runs (18 atoms, 20 k-points): from 63 s (bands at 26 k-points) to 2.2 min (bands at 60 k-points) on 16 vCPUs (Intel Xeon), summing to 5.4 min.", "r²SCAN+SOC single point with band energies, 2 runs (18 atoms, 20 k-points): 3.2 min (bands at 153 k-points) and 4.2 min (bands at 154 k-points) on 16 vCPUs (Intel Xeon).", "BoltzTraP2, band interpolation and Boltzmann transport, 3 runs (18 atoms, 36 bands): from 16 s (217 irreducible k-points) to 28 s (414 irreducible k-points) on 4 vCPUs (AMD EPYC), summing to 66 s.", "Together these used 3.7 vCPU-hours."]}}